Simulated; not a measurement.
{"formula": "Cs2Hg3Ge2S8", "space_group": "P-1", "property": "relaxed structure and formation energy", "method": {"name": "r²SCAN+rVV10", "program": "dft", "known_error": "On compounds with a large volume per atom in our tests, it missed measured formation enthalpies by 0.06 eV per atom and volumes by 1.7% on average. Its competing phases and elements may have used any of our builds. Put on one zero, their energies agreed within 0.13 meV per atom in nine of ten, but about one magnetic run in fifty ended in another state."}, "notes": ["The values with spin–orbit coupling rest on a further run, with no atom moved. All the others leave it out.", "The hull is built from a list of measured and predicted phases of these elements, in the same method. Most of those were relaxed by a learned potential and then loosely by DFT, which in a few left the potential's cell as it was.", "A label such as Hg1 counts that element's sites, in the structure's order.", "Our list of phases has no other structure of this formula, so none was compared.", "The gap in r²SCAN+rVV10 is typically 20 to 30% too narrow, by our tests."], "values": {"formation_energy_eV_per_atom": -0.668, "energy_above_hull_meV_per_atom": 0, "cohesive_energy_eV_per_atom": 3.1, "band_gap_eV": 2.28, "gap_is_direct": true, "least_direct_gap_eV": 2.28, "density_g_per_cm3": 5.06, "volume_Å3_per_atom": 27.76, "magnetic_order": "none", "formation_energy_with_spin_orbit_eV_per_atom": -0.673, "band_gap_with_spin_orbit_eV": 2.28, "least_direct_gap_with_spin_orbit_eV": 2.28, "dimensions_of_bonding": 3, "is_polar": false, "nearest_neighbours_Å": {"Ge–S": 2.22, "Hg–S": 2.35, "Cs–S": 3.54}, "neighbours": {"Cs": "10 S at 3.54 to 4.17 Å and 1 Hg at 4.13 Å [1 more S at 4.36 Å]", "Hg1": "2 S at 2.35 Å (180° apart) [4 more S at 3.31 to 3.34 Å]", "Hg2": "4 S (3 at 2.42 to 2.62 and 1 at 3.01 Å) [HgS₄, with angles of 82 to 138°]", "Ge": "4 S (3 at 2.22 and 1 at 2.25 Å) [GeS₄ tetrahedron, angles 103 to 112°]", "S1 and S2": "1 Ge at 2.22 to 2.25 Å, 1 Hg at 2.35 to 2.49 Å (Ge–S–Hg 90 to 94°) and 3 Cs at 3.54 to 4.17 Å", "S3": "1 Ge at 2.22 Å, 3 Hg (1 at 2.62, 1 at 3.01 and 1 at 3.34 Å) and 2 Cs at 3.57 and 3.81 Å", "S4": "1 Ge at 2.22 Å, 1 Hg at 2.42 Å (Ge–S–Hg 103°) and 2 Cs at 3.58 and 3.63 Å"}, "shortest_distances_of_other_pairs_Å": {"Hg–Ge": 3.33, "Hg–Hg": 3.66}, "lowest_mixture_of_other_formulas": [{"formula": "Cs2Ge2S5", "space_group": "C2/c", "share_of_atoms": 0.6, "formation_energy_eV_per_atom": -0.951, "structure_is_from": "the Materials Project"}, {"formula": "HgS", "space_group": "P3_221", "share_of_atoms": 0.4, "formation_energy_eV_per_atom": -0.242, "structure_is_from": "the Materials Project"}], "energy_above_that_mixture_meV_per_atom": -1}, "structure": {"cell": {"a": 6.601, "b": 7.812, "c": 9.03, "alpha": 107.9, "beta": 91.8, "gamma": 108.33}, "sites": [["Cs", "2i", 0.3938, 0.5414, 0.7546], ["Hg", "1a", 0, 0, 0], ["Hg", "2i", 0.1929, 0.9265, 0.6171], ["Ge", "2i", 0.2335, 0.8355, 0.2357], ["S", "2i", -0.0007, 0.7037, 0.0122], ["S", "2i", 0.1663, 0.647, 0.3815], ["S", "2i", 0.2159, 0.1187, 0.3722], ["S", "2i", 0.4487, 0.1372, 0.8488]], "relaxed_in": "r²SCAN+rVV10", "before_relaxation": {"source": "a calculated one from the Materials Cloud three-dimensional crystals database, as copied in the data set Massive Atomic Diversity", "space_group": "P-1", "cell": {"a": 6.581, "b": 7.78, "c": 9.051, "alpha": 108.29, "beta": 91.66, "gamma": 107.93}, "sites": [["Cs", "2i", 0.3911, 0.5427, 0.7556], ["Hg", "1a", 0, 0, 0], ["Hg", "2i", 0.1914, 0.9315, 0.6126], ["Ge", "2i", 0.2369, 0.8349, 0.2348], ["S", "2i", 0.0048, 0.7029, 0.0098], ["S", "2i", 0.1658, 0.6471, 0.3807], ["S", "2i", 0.2146, 0.1196, 0.3716], ["S", "2i", 0.4417, 0.1402, 0.8464]]}}, "notes_on_the_results": {"notes": ["DFT reaches this structure both by itself and after a learned potential has taken the relaxation's first steps. No distortion of lower symmetry was looked for, except any that an order of spins or orbitals brings, so the crystal may be unstable against one.", "Through its 2 S, Hg1 shares corners with 2 Ge. Through its 4 S, Hg2 shares edges with 1 Hg and 1 Ge, and corners with 2 Ge. Through its 4 S, Ge shares an edge with 1 Hg, and corners with 3 Hg. That count leaves out Cs.", "The formation energy is relative to bcc Cs, solid Hg, diamond Ge and orthorhombic S₈.", "No moments survive from a start with parallel spins.", "The band gap is direct, at Γ."]}, "run_times": {"relaxation_and_ground_state": ["r²SCAN+rVV10 single point, 3 runs (15 atoms): from 11 s (24 k-points, spin-polarised) to 16 s (100 k-points) on 16 vCPUs (AMD EPYC), summing to 38 s.", "r²SCAN+rVV10 single point (15 atoms, 18 k-points): 10 s on 4 vCPUs (AMD EPYC).", "r²SCAN+rVV10 relaxation, 2 runs (15 atoms): 8 s (18 k-points, 5 steps) and 14 s (24 k-points, 7 steps) on 16 vCPUs (AMD EPYC).", "r²SCAN+rVV10 single point with band energies, 2 runs (15 atoms, 24 k-points): 6 s (bands at 7 k-points) and 20 s (bands at 113 k-points) on 16 vCPUs (AMD EPYC).", "r²SCAN+rVV10+SOC single point with band energies (15 atoms, 18 k-points, bands at 12 k-points): 17 s on 16 vCPUs (AMD EPYC).", "Together these used 28 vCPU-minutes."]}}